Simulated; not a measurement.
{"material": "amorphous SiO₂/largely crystalline HfO₂ with an oxide layer of 50% Al and 50% Ta, at 10.9×10¹⁴ cations/cm²", "family": "thinner and thicker dipole layers between amorphous silica and largely crystalline hafnia", "design": {"dopant": "Ta", "codopant": "Al", "share": 50, "cations": 12}, "added_cations_1e14_per_cm2": {"Al": 5.44, "Ta": 5.44}, "method": "Learned potentials made this structure. NEP89 quenched the two films, and PET-MAD relaxed them, and then, with every mass set to 25 u, melted the middle of the stack at 5000 K, held it at 3200 K for 4.5 ps, cooled it to 1400 K in 9 ps and then to 100 K, and relaxed it. r²SCAN at 500 eV (PAW, Γ point, dipole correction) then relaxed it for up to 12 steps, towards 0.12 eV/Å. Atoms tagged 0 stayed where the potentials put them, and those tagged 2 moved as one body. The undoped stacks' and crystalline oxides' values were calculated beforehand in the DFT code, with the same PAW files. A threshold shift is the vacuum step of a blank, which is the same stack with a layer of HfO₂, less this stack's. The blank's layer has as many cations as this one. What HSE06 adds to the blank is taken from a blank with eight. No cell was tested for whether bonds still join the silica to the hafnia.", "check_against_measurements": "At this dose the method failed its check. With La, Al and Y, mean shifts from the blank were 0.37 V off, where predicting no shift gives 0.29, though the three came out in the measured order. From the stack with no layer, which wasn't the check's zero, they were 0.20 V off. The measured values were interpolated or scaled from other doses, and the other elements and quantities are unchecked at this one. Measured with Al alone, in other stacks: +40 mV for each 10¹⁴/cm² (Suarez-Segovia et al., IEEE Electron Device Letters), and +0.12 V for 0.56 nm of its oxide (Zheng et al., IEEE Transactions on Electron Devices, 2022). Measured with Ta alone, in other stacks: about +0.1 V from a cap of unknown dose (Sato et al., VLSI Symposium 2008).", "limits": "There is no silicon channel, gate metal or fixed charge, and the layer was put at the interface by hand. The potentials have no explicit long-range electrostatics. PET-MAD's energies favour large dipoles more than r²SCAN's do, so it probably exaggerates differences between layers. The slab's free faces can set its gap. The melt's height is fixed by an assumed volume for each oxide, which the added thickness mostly repeats.", "note": "This is one small glass. Its step scatters from glass to glass by 0.6 to 1.2 V, depending on the layer, so only the mean of many is a prediction. A state's shares are as the DFT code divides it among the atoms, and another division would give other shares.", "zero_of_the_shifts": "The blank only adds HfO₂ to HfO₂, which should shift nothing, yet its vacuum step lies 0.41 ± 0.05 V from that of the stack with no layer, for an unknown cause. So the zero of these shifts is unsure by about that much, and those from the blank were mostly more negative than the measured ones.", "threshold_shift_of_all_cells_V": {"mean": 0.024, "standard_error": 0.073, "cells": 128, "mean_from_the_stack_with_no_layer": 0.434}, "r2SCAN": {"vacuum_step_hafnia_less_silica_eV": -1.793, "slab_gap_eV": 3.773, "highest_filled_state_shares": {"O": 0.96, "Si": 0.01, "Hf": 0.02, "Al": 0.01, "Ta": 0.01}, "lowest_empty_state_shares": {"O": 0.34, "Si": 0.0, "Hf": 0.13, "Al": 0.0, "Ta": 0.53}, "threshold_shift_V": -0.754, "largest_force_left_eV_per_angstrom": 0.086, "dopants": {"Al": {"effective_coordination_number": 3.98, "oxygen_bond_angstrom": 1.781, "share_of_its_oxygens_on_Si": 0.36, "share_of_its_oxygens_on_Hf": 0.45}, "Ta": {"effective_coordination_number": 5.04, "oxygen_bond_angstrom": 1.95, "share_of_its_oxygens_on_Si": 0.23, "share_of_its_oxygens_on_Hf": 0.58}}, "Si_O_Si_bridges": 41, "oxygens_on_one_Si": 14, "O_O_bonds": 0}, "structure_from_the_learned_potentials": {"cell_angstrom": [10.5, 10.5, 30.0], "elements": "O O Si O O O O Si Si O O Si O O O Si O O Si Si Si O O Si O O O Si O O Si Si O O O O O Si Si O O O Si Si O O Si O O Si O O O O O O O O O Si O Si Si O O O O Si Si O O Si Hf O O O Hf Hf O O O Hf O Hf O Hf Hf O O Hf Hf O O O O Hf O O O O Hf Hf O Hf Hf O O O O O O O O O Hf Hf Hf Hf O O O O O Hf O O Hf O O O O Hf O O O Hf Hf O O O Hf O O O Al O O Al O Al O O O O O O O O O O O Ta O Al Ta O O Ta O O Al O O Al O Ta O Ta Ta O", "tags": "100010111010110001101101111100110011101101010001000101011110010100001000112212121111212222222122211212122112112211121222122111111112122211221221111111111111111111111111111111111111", "positions_angstrom": [[10.084, 3.249, 9.337], [0.514, 7.755, 7.827], [7.578, 5.099, 5.865], [5.448, 2.96, 7.219], [0.237, 3.595, 14.939], [6.96, 9.418, 5.648], [9.921, 1.342, 11.148], [9.51, 4.647, 15.036], [2.648, 0.529, 9.243], [1.35, 4.02, 5.281], [10.115, 6.171, 14.88], [0.034, 3.964, 6.265], [1.331, 1.406, 9.348], [4.49, 0.391, 12.732], [3.249, 5.728, 5.511], [6.077, 6.374, 8.119], [7.47, 6.648, 5.291], [9.801, 5.838, 9.559], [10.286, 1.664, 9.594], [3.808, 7.034, 6.275], [4.63, 4.253, 11.15], [8.762, 3.704, 11.413], [5.039, 7.69, 5.446], [7.374, 0.631, 14.272], [0.754, 4.719, 11.34], [7.601, 1.56, 10.294], [2.482, 6.282, 14.396], [6.456, 8.007, 10.637], [6.71, 7.757, 7.552], [0.316, 5.029, 7.457], [6.812, 0.309, 9.595], [2.083, 7.582, 13.555], [4.504, 6.445, 7.649], [2.979, 3.756, 7.352], [8.317, 0.508, 15.563], [2.972, 10.421, 10.704], [1.781, 2.044, 17.119], [4.164, 3.02, 8.176], [9.908, 4.437, 10.441], [7.955, 1.5, 12.994], [4.05, 3.232, 5.028], [1.853, 6.221, 9.46], [5.555, 2.891, 5.613], [8.506, 2.067, 11.557], [9.461, 0.794, 8.459], [3.743, 1.508, 8.585], [9.966, 0.881, 6.93], [5.387, 0.563, 10.287], [0.534, 10.145, 6.617], [2.902, 4.169, 5.761], [2.411, 9.718, 8.356], [6.156, 6.686, 9.705], [6.595, 4.036, 5.101], [7.251, 9.283, 9.961], [0.008, 2.388, 6.653], [5.883, 1.208, 14.694], [5.032, 8.669, 11.202], [3.398, 5.296, 11.357], [1.676, 7.143, 12.039], [0.559, 6.25, 8.468], [9.084, 4.483, 5.7], [4.463, 10.201, 11.248], [1.488, 8.949, 7.271], [4.612, 3.819, 9.555], [8.576, 0.774, 6.12], [6.12, 1.372, 5.438], [6.996, 5.216, 7.401], [7.029, 0.372, 6.374], [1.919, 5.846, 11.066], [2.605, 8.134, 6.385], [6.599, 0.377, 7.998], [6.583, 7.89, 5.928], [3.441, 0.628, 17.279], [10.444, 9.182, 20.21], [6.426, 5.588, 24.964], [1.507, 0.34, 23.158], [3.986, 4.009, 20.914], [2.618, 9.086, 23.439], [0.311, 2.012, 20.776], [9.284, 3.838, 22.959], [8.242, 2.101, 21.189], [1.015, 5.684, 18.809], [5.5, 3.555, 19.595], [9.428, 3.864, 20.793], [3.984, 2.09, 24.928], [6.578, 9.142, 19.421], [0.032, 0.336, 24.545], [4.037, 0.34, 22.964], [9.233, 2.089, 24.919], [2.621, 2.089, 23.448], [7.868, 5.587, 23.436], [9.231, 5.592, 24.915], [6.428, 9.082, 24.964], [3.282, 2.126, 21.404], [1.175, 2.088, 24.972], [5.283, 0.334, 24.549], [4.035, 3.836, 22.964], [8.107, 5.528, 21.358], [8.059, 7.4, 16.296], [6.754, 3.835, 23.157], [9.334, 7.359, 20.717], [5.281, 7.334, 24.542], [2.744, 5.564, 21.384], [5.282, 3.835, 24.549], [7.87, 2.086, 23.441], [10.068, 7.059, 18.802], [0.083, 5.604, 20.719], [1.504, 3.837, 23.158], [4.427, 5.949, 19.246], [10.256, 0.976, 18.514], [9.282, 7.336, 22.952], [6.754, 0.336, 23.154], [2.803, 9.007, 21.342], [5.752, 0.625, 20.365], [6.142, 1.73, 18.658], [0.029, 3.837, 24.547], [9.26, 0.404, 20.623], [2.618, 5.589, 23.442], [1.174, 5.59, 24.966], [9.286, 0.341, 22.957], [1.283, 7.062, 17.054], [4.032, 7.335, 22.958], [6.427, 2.084, 24.968], [3.886, 0.225, 20.893], [8.923, 8.524, 14.004], [5.27, 0.034, 17.984], [0.822, 8.733, 18.349], [5.032, 8.576, 20.518], [2.248, 4.685, 16.889], [5.972, 7.915, 17.958], [9.947, 9.358, 16.941], [0.029, 7.337, 24.539], [8.046, 9.27, 21.208], [1.501, 7.338, 23.147], [3.984, 9.085, 24.914], [7.868, 9.086, 23.434], [4.259, 4.485, 17.799], [2.439, 9.503, 17.599], [6.752, 7.336, 23.147], [1.176, 9.084, 24.964], [6.584, 5.57, 19.856], [9.233, 9.088, 24.909], [3.983, 5.59, 24.919], [5.281, 8.5, 15.601], [7.909, 3.998, 17.574], [4.648, 2.504, 17.424], [4.322, 6.076, 16.471], [1.669, 3.299, 15.826], [2.995, 2.911, 14.751], [2.581, 6.28, 16.092], [5.321, 5.666, 21.396], [4.232, 2.921, 12.059], [7.582, 7.334, 19.692], [5.539, 3.877, 14.3], [3.408, 8.575, 13.52], [2.208, 7.249, 19.517], [8.258, 4.469, 14.044], [6.42, 5.106, 17.519], [0.14, 3.797, 18.902], [1.001, 8.417, 14.455], [9.097, 4.639, 16.598], [3.696, 7.194, 20.784], [2.694, 3.83, 19.258], [7.359, 7.991, 13.477], [9.881, 7.945, 15.423], [6.526, 6.612, 14.285], [7.326, 7.483, 11.858], [4.643, 9.705, 14.342], [7.731, 2.236, 17.533], [7.943, 0.076, 18.822], [6.68, 4.99, 13.457], [3.54, 0.333, 15.3], [2.719, 0.934, 19.312], [8.902, 0.514, 17.274], [8.092, 4.245, 19.307], [4.519, 2.446, 13.851], [6.688, 9.661, 13.726], [1.211, 2.195, 19.062], [6.234, 6.98, 16.393], [5.981, 4.798, 11.833]]}, "structure_after_r2SCAN": {"cell_angstrom": [10.5, 10.5, 30.0], "elements": "O O Si O O O O Si Si O O Si O O O Si O O Si Si Si O O Si O O O Si O O Si Si O O O O O Si Si O O O Si Si O O Si O O Si O O O O O O O O O Si O Si Si O O O O Si Si O O Si Hf O O O Hf Hf O O O Hf O Hf O Hf Hf O O Hf Hf O O O O Hf O O O O Hf Hf O Hf Hf O O O O O O O O O Hf Hf Hf Hf O O O O O Hf O O Hf O O O O Hf O O O Hf Hf O O O Hf O O O Al O O Al O Al O O O O O O O O O O O Ta O Al Ta O O Ta O O Al O O Al O Ta O Ta Ta O", "tags": "100010111010110001101101111100110011101101010001000101011110010100001000112212121111212222222122211212122112112211121222122111111112122211221221111111111111111111111111111111111111", "positions_angstrom": [[10.073, 3.229, 9.322], [0.514, 7.755, 7.827], [7.578, 5.099, 5.865], [5.448, 2.96, 7.219], [0.168, 3.285, 14.823], [6.96, 9.418, 5.648], [9.937, 1.315, 11.144], [9.484, 4.375, 14.972], [2.653, 0.527, 9.239], [1.35, 4.02, 5.281], [10.102, 5.884, 14.788], [0.034, 3.964, 6.265], [1.34, 1.403, 9.362], [4.504, 0.299, 12.702], [3.249, 5.728, 5.511], [6.077, 6.374, 8.119], [7.47, 6.648, 5.291], [9.811, 5.828, 9.571], [10.293, 1.651, 9.591], [3.808, 7.034, 6.275], [4.61, 4.166, 11.134], [8.784, 3.664, 11.418], [5.039, 7.69, 5.446], [7.368, 0.476, 14.2], [0.781, 4.653, 11.302], [7.615, 1.532, 10.287], [2.497, 6.122, 14.269], [6.49, 7.974, 10.61], [6.71, 7.757, 7.552], [0.316, 5.029, 7.457], [6.833, 0.284, 9.584], [2.084, 7.454, 13.488], [4.504, 6.445, 7.649], [2.979, 3.756, 7.352], [8.328, 0.298, 15.467], [2.986, 10.382, 10.686], [1.697, 1.757, 17.013], [4.164, 3.02, 8.176], [9.915, 4.411, 10.429], [7.942, 1.392, 12.954], [4.05, 3.232, 5.028], [1.872, 6.182, 9.426], [5.555, 2.891, 5.613], [8.52, 2.024, 11.55], [9.461, 0.794, 8.459], [3.743, 1.508, 8.585], [9.966, 0.881, 6.93], [5.404, 0.528, 10.272], [0.534, 10.145, 6.617], [2.902, 4.169, 5.761], [2.411, 9.718, 8.356], [6.152, 6.657, 9.699], [6.595, 4.036, 5.101], [7.275, 9.258, 9.945], [0.008, 2.388, 6.653], [5.88, 1.028, 14.653], [5.064, 8.625, 11.188], [3.409, 5.238, 11.347], [1.659, 7.09, 11.965], [0.559, 6.25, 8.468], [9.084, 4.483, 5.7], [4.478, 10.146, 11.205], [1.488, 8.949, 7.271], [4.618, 3.804, 9.538], [8.576, 0.774, 6.12], [6.12, 1.372, 5.438], [6.996, 5.216, 7.401], [7.029, 0.372, 6.374], [1.935, 5.785, 11.02], [2.605, 8.134, 6.385], [6.599, 0.377, 7.998], [6.583, 7.89, 5.928], [3.362, 0.334, 17.191], [10.33, 8.909, 20.11], [6.27, 5.318, 24.812], [1.352, 0.07, 23.006], [3.858, 3.731, 20.759], [2.462, 8.817, 23.288], [0.192, 1.733, 20.662], [9.128, 3.568, 22.807], [8.097, 1.83, 21.011], [0.885, 5.399, 18.675], [5.41, 3.284, 19.489], [9.298, 3.591, 20.648], [3.828, 1.82, 24.776], [6.448, 8.879, 19.278], [-0.124, 0.066, 24.393], [3.882, 0.07, 22.812], [9.077, 1.819, 24.767], [2.465, 1.82, 23.297], [7.712, 5.317, 23.284], [9.075, 5.322, 24.763], [6.272, 8.813, 24.812], [3.126, 1.854, 21.249], [1.019, 1.818, 24.82], [5.127, 0.064, 24.397], [3.879, 3.567, 22.813], [7.956, 5.244, 21.214], [8.007, 7.084, 16.222], [6.598, 3.565, 23.005], [9.209, 7.1, 20.573], [5.126, 7.065, 24.39], [2.61, 5.282, 21.234], [5.126, 3.566, 24.398], [7.714, 1.817, 23.29], [9.978, 6.806, 18.675], [-0.052, 5.333, 20.579], [1.349, 3.568, 23.007], [4.281, 5.633, 19.091], [10.169, 0.698, 18.406], [9.126, 7.066, 22.801], [6.598, 0.066, 23.003], [2.679, 8.732, 21.191], [5.63, 0.346, 20.249], [6.07, 1.468, 18.564], [-0.126, 3.568, 24.396], [9.14, 0.13, 20.49], [2.462, 5.319, 23.29], [1.018, 5.32, 24.814], [9.13, 0.071, 22.805], [1.188, 6.783, 16.925], [3.876, 7.065, 22.806], [6.271, 1.814, 24.816], [3.766, -0.059, 20.759], [8.919, 8.276, 13.991], [5.196, -0.254, 17.888], [0.772, 8.452, 18.278], [4.915, 8.287, 20.376], [2.171, 4.409, 16.736], [5.855, 7.593, 17.853], [9.876, 9.065, 16.874], [-0.126, 7.067, 24.388], [7.913, 9.0, 21.073], [1.345, 7.068, 22.996], [3.829, 8.815, 24.762], [7.712, 8.816, 23.282], [4.163, 4.193, 17.641], [2.384, 9.187, 17.464], [6.596, 7.067, 22.995], [1.02, 8.814, 24.812], [6.47, 5.311, 19.697], [9.078, 8.818, 24.758], [3.827, 5.32, 24.768], [5.292, 8.275, 15.492], [7.841, 3.724, 17.432], [4.568, 2.205, 17.333], [4.251, 5.798, 16.341], [1.6, 2.993, 15.712], [2.946, 2.675, 14.652], [2.512, 6.014, 15.962], [5.176, 5.436, 21.237], [4.186, 2.816, 11.998], [7.477, 7.067, 19.554], [5.5, 3.671, 14.244], [3.4, 8.45, 13.444], [2.088, 6.966, 19.383], [8.188, 4.215, 14.042], [6.343, 4.804, 17.357], [0.03, 3.51, 18.79], [0.979, 8.209, 14.423], [9.115, 4.362, 16.551], [3.591, 6.903, 20.64], [2.583, 3.525, 19.109], [7.357, 7.808, 13.43], [9.883, 7.655, 15.379], [6.495, 6.413, 14.176], [7.379, 7.412, 11.791], [4.677, 9.526, 14.273], [7.65, 1.97, 17.43], [7.852, -0.204, 18.699], [6.649, 4.774, 13.415], [3.54, 0.126, 15.22], [2.603, 0.618, 19.192], [8.848, 0.227, 17.175], [7.99, 4.002, 19.159], [4.482, 2.239, 13.764], [6.712, 9.501, 13.646], [1.118, 1.921, 18.96], [6.179, 6.696, 16.277], [5.987, 4.654, 11.794]]}, "run_times": ["melt and quench of 2 cells with the learned potential PET-MAD, 64 runs (180 atoms): 3,320 to 6,117 s each on 4 vCPUs (AMD EPYC, Intel Xeon).", "r²SCAN relaxation, 128 runs (180 atoms): 128 to 906 s each on 16 vCPUs (AMD EPYC, Intel Xeon).", "HSE06 single point, 4 runs (180 atoms): 454 to 671 s each on 16 vCPUs (AMD EPYC)."]}